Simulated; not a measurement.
{"formula": "LaCu3Ge", "space_group": "Cmcm", "property": "orbital make-up of the electronic states", "method": {"name": "r²SCAN, with Löwdin's projections of the states", "program": "our DFT code", "known_error": "In our tests on 61 crystals, our DFT code and VASP agreed within 0.05 eV on a centre and 1 point on a share nine times in ten, but another choice of orbitals often changes a share by 10 to 60% of itself, and typically moves a centre by 0.1 eV, or by 0.3 for an early metal's d and 0.7 for a metal's p."}, "notes": ["Our DFT code projects the states on free atoms' orbitals, made orthogonal by Löwdin's method, and our own script averages over energy, so counts and shares are approximate.", "A shell's centre is the mean energy of the middle 80% of its filled states, over all its element's atoms, and its marks are the means around their 10% and 90% points. Its count includes its share of the bonds, so a formally empty shell has one too.", "Energies are from the Fermi level, and states are counted down to −12 eV, or −17 for La 5d, Ge 4s and Ge 4p. A shell may have gaps between its marks, so its centre is a mean and needn't be a level. Weight in a distant band can pull a mark far out, and the centre too.", "Densities of states are of both spins, and are converged to about 5%, except beside narrow peaks and in dips. Those at the Fermi level are averaged over about 0.1 eV, so beside a steep edge they take in its tail.", "The rest of the states lies in shells that aren't named, such as most elements' outer s, or in no orbital, as between the atoms. Most metals' empty p shells aren't projected on, so their neighbours' counts and shares take in part of that weight.", "The d shell of La is wide enough to take in part of the neighbours' states, so its weight in the filled states and at the Fermi level can be too high.", "The f shell of La is empty in the free atom, so its count is mixed in from other states, and its weight in the filled states and at the Fermi level depends much on the projection."], "values": {"filled_shells": {"La 5d": {"electrons_per_atom": 2.3, "centre_eV": -2.33, "lower_mark_eV": -6.5, "upper_mark_eV": -0.2}, "La 4f": {"electrons_per_atom": 0.2, "centre_eV": -1.85, "lower_mark_eV": -4.3, "upper_mark_eV": -0.2}, "Cu 3d": {"electrons_per_atom": 9.7, "centre_eV": -2.86, "lower_mark_eV": -3.8, "upper_mark_eV": -1.8}, "Ge 4s": {"electrons_per_atom": 1.5, "centre_eV": -8.65, "lower_mark_eV": -9.7, "upper_mark_eV": -3.2}, "Ge 4p": {"electrons_per_atom": 3.4, "centre_eV": -2.67, "lower_mark_eV": -5.4, "upper_mark_eV": -0.3}}, "states_at_the_fermi_level_per_eV_per_atom": 0.43, "mean_states_per_eV_per_atom_in_ranges_from_the_fermi_level": {"−1.5 to 0 eV": 0.6, "−0.3 to 0 eV": 0.69, "0 to 0.3 eV": 0.39, "0 to 1.5 eV": 0.38}, "shares_at_the_fermi_level_percent": {"La 5d": 33, "Ge 4p": 24, "Cu 3d": 17, "La 4f": 3, "Ge 4s": 2, "the rest": 21}, "states_at_the_fermi_level_per_eV_per_atom_of_its_element": {"La 5d": 0.71, "La 4f": 0.075, "Cu 3d": 0.12, "Ge 4s": 0.032, "Ge 4p": 0.51}}, "structure": {"cell": {"a": 6.181, "b": 9.638, "c": 5.936}, "sites": [["La", "4c", 0, 0.2322, 0.25], ["Cu", "4c", 0, 0.9011, 0.25], ["Cu", "8e", 0.2847, 0, 0], ["Ge", "4c", 0, 0.649, 0.25]], "relaxed_in": "r²SCAN", "starting_structure": "a calculated one from the Alexandria database"}, "ground_state": {"method": "r²SCAN", "program": "our DFT code", "energy_above_hull_meV_per_atom": 96, "magnetic_order": "none"}, "notes_on_the_results": {"notes": ["Within 1.5 eV of the Fermi level the density of states, per eV and atom and averaged over about 0.1 eV, is highest (0.80) at −0.25 eV. Within 1.5 eV of the Fermi level it is lowest (0.31) at +0.60 eV."]}, "run_times": {"this_property": ["Our DFT code, r²SCAN single point with density of states (10 atoms, 294 k-points, 1,859-point k-mesh for the density of states): 38 s on 16 vCPUs (AMD EPYC)."]}}